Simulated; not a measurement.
{"formula": "ScTi2VO6", "space_group": "P1", "property": "magnetic ground state among collinear orders", "method": {"name": "r²SCAN+U (U = 1.4 eV on Ti and 1 eV on V)", "program": "dft", "known_error": "On oxides and halides with a U in our tests, it told rightly whether a magnet has a net moment or is an antiferromagnet in 158 of 184, missed measured ordered moments by 0.3 μB on average, and gave an order to 10 of 11 that really have none. Its competing phases and elements may have used one too. Put on one zero, their energies agreed within 0.13 meV per atom in nine of ten, but about one magnetic run in fifty ended in another state."}, "notes": ["The moments are spins alone, and a site's is that within a sphere whose radius is about 0.4 of its atom's shortest bond.", "A label such as Ti2 counts that element's sites, in the structure's order.", "In our tests on oxides, the gap in r²SCAN with a U missed measured ones by 0.5 eV on average, and was about as often too wide as too narrow.", "With a U, an order of the d orbitals can distort a crystal far more than it really does."], "caution": "Some of these results are doubtful; see the notes after them.", "values": {"magnetic_order": "antiferromagnetic", "kind_of_order_is_decided_in_this_method": true, "net_moment_μB_per_formula_unit": 0.0, "site_moments_μB": {"Ti2": [0.64, -0.64], "Ti1": [0.04, -0.04], "V": [2.07, -2.07]}, "list_of_orders": [{"order": "spins opposed in none of the Ti2–V pairs at 2.99 Å, none at 3.04 Å, all at 3.08 Å and all at 4.19 Å", "energy_meV_per_magnetic_atom": -38}, {"order": "the ground state's order (spins opposed in none of the Ti2–V pairs at 2.99 Å, all at 3.04 Å, all at 3.08 Å and none at 4.19 Å)", "energy_meV_per_magnetic_atom": -38}, {"order": "spins opposed in none of the Ti2–V pairs at 2.99 Å, all at 3.04 Å, all at 3.08 Å and all at 4.19 Å", "energy_meV_per_magnetic_atom": -37}, {"order": "spins opposed in none of the Ti2–V pairs at 2.99 Å, none at 3.04 Å, all at 3.08 Å and half at 4.19 Å", "energy_meV_per_magnetic_atom": -37}, {"order": "spins opposed in all of the Ti2–V pairs at 2.99 Å, none at 3.04 Å, all at 3.08 Å and none at 4.19 Å", "energy_meV_per_magnetic_atom": -33}, {"order": "parallel spins", "energy_meV_per_magnetic_atom": 0}]}, "structure": {"cell": {"a": 5.166, "b": 5.179, "c": 5.53, "alpha": 90.71, "beta": 117.22, "gamma": 119.69}, "sites": [["Sc", "1a", 0, 0, 0], ["Ti", "1a", 0.5776, 0.2913, 0.8607], ["Ti", "1a", 0.5817, 0.7907, 0.3739], ["V", "1a", 0.9848, 0.4976, 0.4704], ["O", "1a", 0.0794, 0.6809, 0.1611], ["O", "1a", 0.1118, 0.9306, 0.6773], ["O", "1a", 0.4867, 0.413, 0.1723], ["O", "1a", 0.4943, 0.5755, 0.6814], ["O", "1a", 0.7537, 0.1814, 0.6718], ["O", "1a", 0.7617, 0.0898, 0.164]], "relaxed_in": "r²SCAN+U (U = 1.4 eV on Ti and 1 eV on V)", "starting_structure": "a calculated one from the Alexandria database"}, "ground_state": {"method": "r²SCAN+U", "program": "dft", "energy_above_hull_meV_per_atom": 26}, "notes_on_the_results": {"notes": ["By their coarse meshes of k-points, the list's energies can be several meV off.", "The crystal's relaxation began in space group R3 with 10 atoms in the primitive cell, and didn't keep that symmetry.", "Spins are opposed in half of the Ti2–V pairs at 3.00 Å and in all at 3.07 Å. The spins form alternating (1 1 −1) layers, 2.6 Å apart.", "This is the lowest state found from 19 collinear starts. The list's distances and energies, per magnetic atom, are from rougher runs with fewer k-points, on the structure relaxed from parallel spins. With the two compared states relaxed and with the full k-points, this state lies 47 meV per magnetic atom below parallel spins. The order that is lowest in the list ends 0.8 meV per magnetic atom above this one. The list leaves out further states, from −36 up. The atoms that count as magnetic here are half of the Ti and all of the V.", "The electrons with a U may settle in several states, and this is the lowest that a search found in this cell. The orbitals with a U have less symmetry than the starting structure, and the atoms were free to follow."]}}